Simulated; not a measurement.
{"formula": "Fe7C3", "space_group": "Pnma", "property": "the elastic constants, and the bulk, shear and Young's moduli", "method": {"name": "small strains, starting from the crystal as relaxed in rVV10", "program": "VASP 6.6.1", "run_in": "rVV10", "as_run": ["VASP strained the relaxed crystal, in rVV10."], "in_general": "The cell is strained slightly along each independent direction, its atoms are relaxed, and the elastic constants are read from the stresses, in the ground state's own method and magnetic order. The moduli are Hill's means for a dense polycrystal at 0 K. They say how a perfect crystal gives at first, and nothing of when it yields or breaks. Our DFT code, VASP or ABINIT gives the forces and stresses, and our own scripts fit the constants to them. Outside our DFT code they also relax the atoms, and they correct VASP's stress for its cutoff."}, "notes": ["VASP strained the relaxed crystal, in rVV10."], "structure": {"cell": {"a": 4.537, "b": 6.884, "c": 11.784}, "sites": [["Fe", "4c", 0.0822, 0.25, 0.1275], ["Fe", "4c", 0.2729, 0.25, 0.9124], ["Fe", "4c", 0.2934, 0.25, 0.6986], ["Fe", "8d", 0.0638, 0.0635, 0.3084], ["Fe", "8d", 0.2485, 0.5671, 0.0154], ["C", "4c", 0.4704, 0.25, 0.0623], ["C", "8d", 0.0396, 0.0262, 0.8528]], "relaxed_in": "rVV10", "starting_structure": "a calculated one from the Materials Project"}, "values": {"bulk_modulus_in_GPa": null, "shear_modulus_in_GPa": null, "Young's_modulus_in_GPa": null}, "notes_on_the_results": {"notes": ["Stiffness: no result. A strained cell's calculation didn't finish."]}, "run_times": {"this_calculation": ["The learned potential PET-OMat, finite-difference Hessian to precondition DFT's relaxation, 2 runs (40 atoms): 19 s each on 4 vCPUs (AMD EPYC).", "VASP, rVV10 relaxation in a fixed cell for the elastic constants, unfinished (40 atoms, 280 k-points, spin-polarised): 5.0 h on 32 vCPUs (Intel Xeon).", "Together these used 160 vCPU-hours."]}}